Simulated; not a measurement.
{"subject": "Diffusion of one Ge adatom on Ru(10-10)", "series": ["Adatoms on Ru(10-10), in which the adatom changes", "Ge adatoms on metals' hcp (10-10) faces, in which the substrate's metal changes"], "substrate": "The cell has Ru₆₄ and one adatom, in 10.76 × 8.49 Å at 90°, and is 23.3 Å high. It was cut from the hcp crystal (a = 2.691 Å in PBEsol, and r²SCAN+rVV10's c/a of 1.577), with close-packed rows along x, and its lowest 24 atoms are held. The clean slab was relaxed in each semilocal method, also from one random shake, which found nothing lower by over 0.02 eV. No other reconstruction was tried, whatever the real face does.", "method": {"PBEsol": "Plane-wave PAW in the DFT code, with a cutoff of 420 eV (the middle of a smooth one), 3 × 4 k-points shifted off Γ, Gaussian smearing of 0.15 eV extrapolated to zero, and a dipole correction. Sites and saddles were run without spin, unless a test of each found a lower magnetic state. Each site and saddle is converged to 0.03 eV/Å on DFT's own forces, and each saddle's DFT curvature along its path is negative or nearly zero, unless a doubt says otherwise. Forces had an SCF tolerance of 1e-6 eV an atom, which is looser than the default. Each energy had the default, and the program's search for lower electronic states. In a magnetic slab that search keeps the order of the slab's moments.", "r²SCAN+rVV10": "Converged in the same way at its own lattice constant (+0.2%), with a cutoff of 450 eV. Its points began at PBEsol's, and it had no search of its own for other sites or paths.", "RPBE": "Converged in the same way at its own lattice constant (+1.6%), with a cutoff of 420 eV. Its points began at PBEsol's, and it had no search of its own for other sites or paths.", "search": "The learned potential PET-MAD-S v1.6.0 and then PET-OMAD-S v1.0.0, corrected to this case's 17 PBEsol points, proposed the structures. From 10 unlike places it found 1 site and traced 2 paths between sites, and 1 exchange with one surface atom, of which DFT followed the lowest if it came within about 0.6 eV of the hops. Every energy here is DFT's, but which sites a saddle joins, and the stability of each point in other directions, rest on that corrected potential. An exchange that DFT didn't follow can still end far below the adatom's lowest site.", "left_out": "The energies have no zero-point or thermal part, and no spin–orbit coupling. The cell is neutral, and the surface has no defects but those named."}, "known_errors": ["Against 87 measured barriers on flat faces, mostly of metals, r²SCAN+rVV10's median error is 26% (0.08 eV), more often too high than too low, which misses our mark of 20%. Between cases that share an adatom or a substrate and differ by over 0.1 eV, it has the right order in 169 of 186 pairs, with a mean error of 47% of the mean difference. The measurements have errors too, and those of different laboratories sometimes differ severalfold. On the 67 that all three have, the median errors are 25% in r²SCAN+rVV10, 26% in PBEsol and 19% in RPBE.", "Against 26 measured adsorption energies of metal atoms, nearly all on metals, r²SCAN+rVV10's median error is 26% (0.53 eV; always guessing the measured median gives 15%), and it binds too strongly in 21. That misses our mark of 10%.", "A harder search from other starts, begun on another potential, was made for 24 random cases of this sort. It changed none of 31 barriers by over 0.03 eV, and 2 more had a value in only one of the searches. Rearranged structures are only met by chance, and it met one over 0.1 eV below the usual search's lowest in 1 of those cases. In one its lowest site was 1.6 eV (20%) higher.", "In 15 random cases on flat metals, two more layers with a finer k-mesh and more vacuum changed barriers by a mean of 0.01 eV (2% of their mean size) and at most 0.03 eV, and adsorption energies by a mean of 0.04 eV (1% or less of their mean size) and at most 0.14 eV. In 1 case the larger cell gave no barrier. In one more the two cells' lowest sites were unlike structures, 2.8 eV apart.", "In 11 random cases on flat metals, a wider cell changed barriers by a mean of 0.01 eV (3% of their mean size) and at most 0.07 eV, and adsorption energies by a mean of 0.04 eV (1% of their mean size) and at most 0.11 eV. In one more the two cells' lowest sites were unlike structures, 1.1 eV apart."], "meanings": "An adsorption energy is from the clean slab and the free atom, and is negative where the atom binds. A barrier for hopping is the highest saddle on the lowest route that was found from the adatom's lowest site to a copy of it, less that site's energy. A structure counts as rearranged, and not as a site, if an atom of the slab has left its place, or if the adatom lies over 2 Å below where it would touch the slab from above (by covalent radii).", "doubts": ["Some of these results are doubtful; see the notes after them."], "energies_eV": {"barrier for hopping, in the easiest direction": {"PBEsol": 0.492, "r²SCAN+rVV10": 0.537, "RPBE": 0.465}, "barrier for hopping, in any other direction": {"PBEsol": 1.166, "r²SCAN+rVV10": 1.186, "RPBE": 0.985}, "adsorption energy": {"PBEsol": -5.973, "r²SCAN+rVV10": -5.829, "RPBE": -4.953}}, "agreement_between_methods": ["The barrier for hopping spans 0.072 eV among these 3 methods, or 14% of their mean size.", "The adsorption energy spans 1.020 eV among these 3 methods, or 18% of their mean size.", "They agree on the sign of each energy that more than one of them gives."], "rates_per_second": {"about": "At 25, 100, 250 and 400 °C, for crossing one copy of that saddle from the site that its barrier counts from, by transition-state theory with no tunnelling or recrossing. Every method takes PBEsol's prefactors, which treat the adatom alone, on a held slab, as a quantum harmonic oscillator. The prefactors haven't been checked against measurements, and an error of 0.1 eV in a barrier changes a rate 49-fold at 25 °C and 5.6-fold at 400 °C.", "hopping, in the easiest direction": {"prefactor": "1.7e13, 1.7e13, 1.7e13, 1.7e13 (from vibrations of 2.6, 4.2 and 5.9 THz at the site, and 0.6 and 6.5 THz across the saddle)", "PBEsol": "8.3e4, 3.9e6, 3.1e8, 3.5e9", "r²SCAN+rVV10": "1.4e4, 9.6e5, 1.1e8, 1.6e9", "RPBE": "2.4e5, 9.0e6, 5.6e8, 5.6e9", "fastest_over_slowest": "16, 9.4, 4.9, 3.5"}, "hopping, in any other direction": {"prefactor": "2.7e12, 2.7e12, 2.7e12, 2.7e12 (from vibrations of 2.6, 4.2 and 5.9 THz at the site, and 3.8 and 6.3 THz across the saddle)", "PBEsol": "5.3e-8, 4.8e-4, 1.6e1, 5.0e3", "r²SCAN+rVV10": "2.4e-8, 2.6e-4, 1.0e1, 3.5e3", "RPBE": "6.0e-5, 1.3e-1, 8.7e2, 1.1e5", "fastest_over_slowest": "2.5e3, 5.2e2, 86, 32"}}, "routes_in_PBEsol": {"barrier for hopping, in the easiest direction": "The route runs along the close-packed rows. On the corrected potential the route has 1 move, of 2.7 Å, and advances by (2.7, 0.0) Å.", "barrier for hopping, in any other direction": "The route runs across the close-packed rows. On the corrected potential the route has 1 move, of 4.2 Å, and advances by (0.0, 4.2) Å."}, "sites_and_saddles_in_PBEsol": {"lowest site": {"place": "a long bridge, in the trough", "nearest_neighbours_A": "2 Ru at 2.53, 2 Ru at 2.54", "height_over_the_clean_slab's_outermost_atom_A": 1.45, "most_displaced_atom_of_the_slab": "Ru, by 0.05 Å", "adatom's_Bader_charge_e": 0.15, "adatom's_Hirshfeld_moment_muB": 0.0, "change_in_the_work_function_eV": 0.04, "atoms_around_the_adatom_A": "Ge 0.00 0.00 0.00; Ru 0.00 -2.10 -1.41; Ru 0.00 2.10 -1.41; Ru 1.39 0.00 -2.13; Ru -1.39 0.00 -2.13; Ru 2.71 2.14 -1.44; Ru 2.71 -2.14 -1.44; Ru -2.71 2.14 -1.44; Ru -2.71 -2.14 -1.44"}, "saddle of the hop in the easiest direction": {"energy_over_the_lowest_site_eV": 0.492, "place": "a hollow of the trough", "nearest_neighbours_A": "1 Ru at 2.35", "height_over_the_clean_slab's_outermost_atom_A": 1.51, "most_displaced_atom_of_the_slab": "Ru, by 0.18 Å", "adatom's_Bader_charge_e": 0.14, "adatom's_Hirshfeld_moment_muB": 0.0, "change_in_the_work_function_eV": 0.06, "adatom's_rough_share_of_the_motion_along_the_path": 0.94, "atoms_around_the_adatom_A": "Ge 0.00 0.00 0.00; Ru 0.01 0.04 -2.35; Ru -1.31 -2.06 -1.47; Ru 1.33 -2.06 -1.47; Ru -1.32 2.14 -1.47; Ru 1.33 2.14 -1.47; Ru -2.69 0.04 -2.16; Ru 2.71 0.04 -2.16"}, "saddle of the hop in another direction": {"energy_over_the_lowest_site_eV": 1.166, "place": "a short bridge, on a row", "nearest_neighbours_A": "2 Ru at 2.37", "height_over_the_clean_slab's_outermost_atom_A": 1.99, "most_displaced_atom_of_the_slab": "Ru, by 0.08 Å", "adatom's_Bader_charge_e": 0.25, "adatom's_Hirshfeld_moment_muB": 0.0, "change_in_the_work_function_eV": -0.05, "adatom's_rough_share_of_the_motion_along_the_path": 0.96, "atoms_around_the_adatom_A": "Ge 0.00 0.00 0.00; Ru -1.39 0.00 -1.93; Ru 1.39 0.00 -1.93; Ru 0.00 -2.12 -2.64; Ru 0.00 2.12 -2.64; Ru 0.00 0.00 -4.19"}}, "clean_surface": {"work_function_eV": {"PBEsol": 4.86, "r²SCAN+rVV10": 4.87, "RPBE": 4.57}, "top_layer's_d_band_centre_from_the_Fermi_level_eV": {"PBEsol": {"Ru": -1.56}}, "largest_Hirshfeld_moment_of_an_atom_muB": {"PBEsol": 0.0, "r²SCAN+rVV10": 0.99, "RPBE": 0.15}}, "free_atom": {"moment_muB": {"PBEsol": 2.0, "r²SCAN+rVV10": 2.0, "RPBE": 2.0}}, "notes_on_the_results": {"doubts": ["For the lowest site and clean slab, the program warned in RPBE that it couldn't confirm the electronic state as the lowest.", "The clean slab is magnetic in r²SCAN+rVV10 (up to 0.99 μB on an atom) and RPBE (up to 0.15 μB on an atom), but not in PBEsol. That magnetism may be an error of the functional, which its values then carry."]}, "run_times": ["r²SCAN+rVV10 relaxation of a bulk metal in the DFT code (2 atoms): 12 s on 8 vCPUs (AMD EPYC).", "r²SCAN+rVV10 relaxation of a clean slab (64 atoms): 2,455 s on 16 vCPUs (AMD EPYC).", "PBEsol relaxation of a bulk metal in the DFT code (2 atoms): 8 s on 8 vCPUs (AMD EPYC).", "PBEsol relaxation of a clean slab, 2 runs (64 atoms): 76 to 280 s each on 16 vCPUs (AMD EPYC).", "search for sites and paths on the learned potential PET-MAD-S v1.6.0 (65 atoms): 159 s on 8 vCPUs (AMD EPYC).", "PBEsol single points that steer the search in the DFT code, 3 runs (65 atoms): 16 to 22 s each on one H100.", "search for sites and paths on the learned potential PET-OMAD-S v1.0.0, corrected to the DFT points so far, 3 runs (65 atoms): 135 to 182 s each on 8 vCPUs (AMD EPYC, Intel Xeon).", "PBEsol points that settle a minimum, and its search for lower states, in the DFT code (65 atoms): 31 s on one H100.", "PBEsol points that settle a saddle, and its search for lower states, in the DFT code, 2 runs (65 atoms): 36 to 40 s each on one H100.", "PBEsol single point of a clean slab, with the search for lower states, in the DFT code (64 atoms): 304 s on 16 vCPUs (AMD EPYC).", "PBEsol states of a free atom in the DFT code (1 atoms): 44 s on 8 vCPUs (Intel Xeon).", "PBEsol single points for the adatom's vibrations in the DFT code, 3 runs (65 atoms): 18 to 30 s each on one H100.", "r²SCAN+rVV10 single point of a clean slab, with the search for lower states, in the DFT code (64 atoms): 448 s on 16 vCPUs (AMD EPYC).", "r²SCAN+rVV10 states of a free atom in the DFT code (1 atoms): 199 s on 8 vCPUs (Intel Xeon).", "r²SCAN+rVV10 points that settle a minimum, and its search for lower states, in the DFT code (65 atoms): 52 s on one H100.", "r²SCAN+rVV10 points that settle a saddle, and its search for lower states, in the DFT code, 2 runs (65 atoms): 43 to 77 s each on one H100.", "RPBE relaxation of a bulk metal in the DFT code (2 atoms): 8 s on 8 vCPUs (AMD EPYC).", "RPBE relaxation of a clean slab, 2 runs (64 atoms): 275 to 700 s each on 16 vCPUs (AMD EPYC).", "RPBE single point of a clean slab, with the search for lower states, in the DFT code (64 atoms): 971 s on 16 vCPUs (AMD EPYC).", "RPBE states of a free atom in the DFT code (1 atoms): 73 s on 8 vCPUs (AMD EPYC 9755).", "RPBE points that settle a minimum, and its search for lower states, in the DFT code (65 atoms): 49 s on one H100.", "RPBE points that settle a saddle, and its search for lower states, in the DFT code, 2 runs (65 atoms): 45 s each on one H100."]}